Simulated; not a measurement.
{"formula": "MgNiBi", "space_group": "F-43m", "property": "Raman spectrum", "method": {"name": "harmonic modes at Γ, from force constants by perturbation theory in r²SCAN", "program": "The DFT code, with our own scripts for the modes and their symmetries", "known_error": "In our tests on 8 metals, half of 23 measured Raman lines were met within 2.1%, but three were 13 to 15% off."}, "notes": ["Only a few kinds of bond are examined in naming a mode's motion, so it may also stretch others.", "The lines' areas aren't calculated.", "The k-points can move a metal's low modes far: in our tests a denser mesh raised one by half in one metal, and made a large imaginary one real in another.", "The vibrations are calculated without spin–orbit coupling, which can shift them with such heavy atoms."], "caution": "Some of these results are doubtful; see the notes after them.", "structure": {"cell": {"a": 6.2}, "sites": [["Mg", "4a", 0, 0, 0], ["Ni", "4c", 0.25, 0.25, 0.25], ["Bi", "4b", 0.5, 0.5, 0.5]], "relaxed_in": "r²SCAN", "starting_structure": "a calculated one from the Materials Project"}, "values": {"lines_allowed_by_symmetry": 2, "strongest_line_cm-1": null, "strongest_line_percent_of_area": null, "strongest_line_efficiency_1e-9_per_cm_per_sr": null, "total_efficiency_1e-9_per_cm_per_sr": null, "lines": [{"frequency_cm-1": 154, "symmetry": "T2", "kinetic_energy_and_motion": "Ni 66%, Bi 27%; stretches Ni–Bi"}, {"frequency_cm-1": 228, "symmetry": "T2", "kinetic_energy_and_motion": "Mg 85%"}], "optical_modes_by_where_symmetry_allows_them": {"Raman and infrared": "2T2"}}, "ground_state": {"method": "r²SCAN", "program": "dft", "energy_above_hull_meV_per_atom": 0, "magnetic_order": "none"}, "notes_on_the_results": {"notes": ["In r²SCAN the crystal has no gap, so any laser would be in resonance.", "A separate calculation of its harmonic spectrum, by frozen waves, found no imaginary mode at its own wavevectors."]}, "run_times": {"this_property": ["r²SCAN DFPT Γ-point phonons with their ground state (3 atoms, 15×15×15 k-mesh): 2.6 min on 16 vCPUs (Intel Xeon)."]}}